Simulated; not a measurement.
{"formula": "AgVP2O7", "space_group": "P2_1/c", "property": "electronic permittivity and Born charges", "method": {"name": "HSE06 perturbation theory, with the ions held, on the structure from r²SCAN+U (U = 1 eV on V), in its magnetic order", "program": "dft", "known_error": "In our tests of HSE06 on 15 magnetic insulators, beside four in which it gave no value or didn't finish, the electronic permittivity was typically 6% from the measured one, and no crystal's mean error was much over 10%, except in two compounds of Eu, whose values were 20 and 51% too high."}, "notes": ["The indices and the reflectance, at normal incidence, hold well below the gap and above the vibrations, and the polarisability is by Clausius and Mossotti's relation. A single permittivity is a mean over directions, and the single index and the reflectance follow from the mean electronic permittivity. The principal indices are listed lowest first, and the birefringence is their spread.", "Tensors have x along a and y in the plane of a and b, and a Born tensor is that of the atom at its site's listed position, with a row for each direction of the field. An element's sites are numbered in the structure's order.", "The structure's stability wasn't tested in HSE06.", "The remaining notes are on the crystal's structure and ground state.", "In our tests on oxides, the gap in r²SCAN with a U missed measured ones by 0.5 eV on average, and was about as often too wide as too narrow.", "r²SCAN+U can choose the wrong magnetic order, or give one to a crystal that really has none."], "structure": {"cell": {"a": 7.354, "b": 8.051, "c": 9.603, "beta": 111.98}, "sites": [["Ag", "4e", 0.203, 0.0281, 0.1855], ["V", "4e", 0.2386, 0.0071, 0.7491], ["P", "4e", 0.1747, 0.7077, 0.953], ["P", "4e", 0.4245, 0.2455, 0.0431], ["O", "4e", 0.0346, 0.586, 0.8441], ["O", "4e", 0.1396, 0.6121, 0.4003], ["O", "4e", 0.1873, 0.693, 0.1141], ["O", "4e", 0.318, 0.2047, 0.8778], ["O", "4e", 0.3087, 0.1366, 0.5974], ["O", "4e", 0.3807, 0.6543, 0.9443], ["O", "4e", 0.4913, 0.0898, 0.1416]], "relaxed_in": "r²SCAN+U (U = 1 eV on V)", "starting_structure": "a calculated one from the Materials Project"}, "values": {"electronic_permittivity": 3.15, "refractive_index": 1.78, "principal_refractive_indices": [1.763, 1.778, 1.787], "birefringence": 0.025, "reflectance_below_the_gap": 0.078, "electronic_polarisability_Å3_per_formula_unit": 13.2, "electronic_permittivity_tensor": [[3.11, 0, 0.02], [0, 3.16, 0], [0.02, 0, 3.19]], "born_charges_e": [{"site": "Ag", "mean": 1.38, "tensor": [[1.56, 0.05, -0.08], [0.03, 1.36, 0.04], [-0.11, 0.1, 1.23]]}, {"site": "V", "mean": 3.85, "tensor": [[3.62, -0.16, 0.2], [-0.21, 3.9, -0.16], [0.35, 0.62, 4.03]]}, {"site": "P1", "mean": 3.96, "tensor": [[3.77, 0.24, 0.25], [0.58, 3.9, -0.32], [-0.03, 0.06, 4.22]]}, {"site": "P2", "mean": 4.02, "tensor": [[4.01, -0.04, 0.06], [-0.15, 3.83, 0.3], [-0.13, 0.1, 4.21]]}, {"site": "O1", "mean": -1.96, "tensor": [[-2.23, -0.78, -0.85], [-0.63, -1.71, -0.73], [-0.69, -0.76, -1.94]]}, {"site": "O2", "mean": -1.82, "tensor": [[-1.55, 0.13, 0.14], [0.19, -2.27, -0.67], [0.22, -0.54, -1.64]]}, {"site": "O3", "mean": -1.89, "tensor": [[-1.1, -0.14, 0.34], [-0.22, -1.85, 0.77], [0.38, 0.73, -2.74]]}, {"site": "O4", "mean": -1.95, "tensor": [[-1.09, -0.06, -0.25], [-0.06, -1.88, -0.85], [-0.22, -0.85, -2.89]]}, {"site": "O5", "mean": -1.84, "tensor": [[-1.93, -0.87, 0.6], [-0.82, -1.99, 0.6], [0.7, 0.59, -1.6]]}, {"site": "O6", "mean": -1.92, "tensor": [[-3.24, -0.29, -0.07], [-0.48, -1.36, -0.09], [-0.07, -0.1, -1.16]]}, {"site": "O7", "mean": -1.83, "tensor": [[-1.82, 0.33, -0.36], [0.41, -1.94, 0.7], [-0.4, 0.63, -1.73]]}]}, "ground_state": {"method": "r²SCAN+U", "program": "dft", "energy_above_hull_meV_per_atom": 0, "magnetic_order": "ferromagnetic"}, "run_times": {"this_property": ["HSE06 single point (44 atoms, 12 k-points, spin-polarised): 24 min on 16 vCPUs (Intel Xeon).", "HSE06 DFPT permittivity and Born charges with their ground state (44 atoms, 12 k-points, further k-points of its own for the field's response, spin-polarised): 31 min on 32 vCPUs (Intel Xeon).", "Together these used 23 vCPU-hours."]}}